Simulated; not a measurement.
{"formula": "C14H13BClF2N3O", "space_group": "P-1", "property": "relaxed structure and formation energy", "method": {"name": "r²SCAN+rVV10", "program": "dft", "known_error": "On molecular and organic crystals with hydrogen in our tests, none with a Hubbard U, it put 14 formation energies 0.1 eV per atom below their measured enthalpies, and made volumes 5% too small, on average. Its competing phases and elements may have used any of our builds. Put on one zero, their energies agreed within 0.13 meV per atom in nine of ten, but about one magnetic run in fifty ended in another state."}, "notes": ["The hull is built from a list of measured and predicted phases of these elements, in the same method. Most of those were relaxed by a learned potential and then loosely by DFT, which in a few left the potential's cell as it was.", "The formation energy leaves out zero-point energy, which matters with so much hydrogen.", "The cohesive energy is relative to free atoms, and not to free molecules.", "An organic compound can lie far above the hull and still keep, since its bonds change only over high barriers.", "The groups are judged by their atoms' distances, and leave out bonds to metals.", "A label such as C1 counts that element's sites, in the structure's order.", "Our list of phases has no other structure of this formula, so none was compared."], "caution": "Some of these results are doubtful; see the notes after them.", "values": {"formation_energy_eV_per_atom": -0.366, "energy_above_hull_meV_per_atom": 240, "cohesive_energy_eV_per_atom": 5.08, "band_gap_eV": 1.67, "gap_is_direct": false, "least_direct_gap_eV": 1.78, "density_g_per_cm3": 1.64, "volume_Å3_per_atom": 9.34, "magnetic_order": "none", "covalent_groups_of_non_metals_per_formula_unit": {"C14H13BClF2N3O": 1}, "dimensions_of_bonding": 0, "is_polar": false, "nearest_neighbours_Å": {"C–H": 1.08, "C–N": 1.32, "C–O": 1.33, "C–C": 1.36, "B–F": 1.38, "C–Cl": 1.73}, "neighbours": {"C1 and C3": "1 N at 1.35 to 1.38 Å and 2 C at 1.40 to 1.42 Å", "C2, C5, C6, C11, C13 and C14": "1 H at 1.08 Å and 2 C at 1.36 to 1.42 Å (C–C–C 118 to 122°)", "C4": "3 C (2 at 1.41 and 1 at 1.44 Å)", "C7": "1 O at 1.33 Å and 2 C at 1.38 and 1.44 Å", "C8 and C12": "3 H at 1.09 to 1.10 Å and 1 N at 1.45 Å", "C9": "1 H at 1.09 Å and 2 N at 1.32 and 1.34 Å (N–C–N 125°)", "C10": "1 N at 1.35 Å, 1 C at 1.36 Å (N–C–C 125°) and 1 Cl at 1.73 Å", "H1, H2, H3, H4, H5, H6, H7, H8, H9, H10, H11, H12 and H13": "1 C at 1.08 to 1.10 Å", "B": "2 F at 1.38 and 1.40 Å, 1 O at 1.45 Å and 1 N at 1.58 Å", "O": "1 C at 1.33 Å and 1 B at 1.45 Å (C–O–B 120°)", "N1": "2 C at 1.32 and 1.35 Å (115° apart)", "N2": "3 C (1 at 1.35 and 2 at 1.45 Å)", "N3": "2 C at 1.34 and 1.38 Å (120° apart) and 1 B at 1.58 Å", "Cl": "1 C at 1.73 Å", "F1 and F2": "1 B at 1.38 to 1.40 Å"}, "lowest_mixture_of_other_formulas": [{"formula": "C", "share_of_atoms": 0.386}, {"formula": "NH4F", "space_group": "P-43m", "share_of_atoms": 0.24, "formation_energy_eV_per_atom": -0.962, "structure_is_from": "our own calculations"}, {"formula": "NH4Cl", "space_group": "P-43m", "share_of_atoms": 0.171, "formation_energy_eV_per_atom": -0.706, "structure_is_from": "the Materials Project"}, {"formula": "NH4B3O5", "space_group": "C2/c", "share_of_atoms": 0.074, "formation_energy_eV_per_atom": -1.793, "structure_is_from": "the Materials Project"}, {"formula": "CH4", "space_group": "I-43m", "share_of_atoms": 0.071, "formation_energy_eV_per_atom": -0.258, "structure_is_from": "the Materials Project"}, {"formula": "BNH3F3", "space_group": "Pbca", "share_of_atoms": 0.046, "formation_energy_eV_per_atom": -1.88, "structure_is_from": "the Materials Project"}, {"formula": "BN", "space_group": "P6_3/mmc", "share_of_atoms": 0.011, "formation_energy_eV_per_atom": -1.409, "structure_is_from": "the Materials Project"}], "energy_above_that_mixture_meV_per_atom": 240}, "structure": {"cell": {"a": 6.427, "b": 9.71, "c": 10.654, "alpha": 86.55, "beta": 80.08, "gamma": 88.62}, "sites": [["C", "2i", 0.0588, 0.2441, 0.4687], ["C", "2i", 0.0742, 0.342, 0.5574], ["C", "2i", 0.0797, 0.3339, 0.0657], ["C", "2i", 0.0839, 0.5319, 0.2511], ["C", "2i", 0.1016, 0.5388, 0.757], ["C", "2i", 0.1047, 0.6354, 0.8458], ["C", "2i", 0.0916, 0.6315, 0.3451], ["C", "2i", 0.1143, 0.8319, 0.0302], ["C", "2i", 0.147, 0.9147, 0.6132], ["C", "2i", 0.1922, 0.1085, 0.2938], ["C", "2i", 0.2289, 0.2054, 0.3748], ["C", "2i", 0.2615, 0.2203, 0.879], ["C", "2i", 0.2674, 0.4028, 0.0759], ["C", "2i", 0.2681, 0.498, 0.1661], ["H", "2i", 0.0832, 0.8995, 0.1089], ["H", "2i", 0.1658, 0.894, 0.9415], ["H", "2i", 0.2218, 0.3953, 0.5482], ["H", "2i", 0.2465, 0.5187, 0.6919], ["H", "2i", 0.2245, 0.1461, 0.8139], ["H", "2i", 0.2429, 0.7606, 0.0469], ["H", "2i", 0.2513, 0.6868, 0.8488], ["H", "2i", 0.3005, 0.9618, 0.6054], ["H", "2i", 0.3082, 0.3162, 0.8232], ["H", "2i", 0.3805, 0.2531, 0.3687], ["H", "2i", 0.3962, 0.181, 0.9211], ["H", "2i", 0.4134, 0.379, 0.0135], ["H", "2i", 0.4144, 0.547, 0.1741], ["B", "2i", 0.3329, 0.7581, 0.4438], ["O", "2i", 0.2713, 0.6999, 0.3332], ["N", "2i", 0.0073, 0.0447, 0.2984], ["N", "2i", 0.077, 0.2416, 0.9758], ["N", "2i", 0.1315, 0.8186, 0.5301], ["Cl", "2i", 0.3959, 0.0625, 0.1748], ["F", "2i", 0.4151, 0.6529, 0.5175], ["F", "2i", 0.4787, 0.8609, 0.4067]], "relaxed_in": "r²SCAN+rVV10", "before_relaxation": {"source": "a measured one from the Crystallography Open Database", "space_group": "P-1", "cell": {"a": 6.664, "b": 9.977, "c": 11.011, "alpha": 88.7, "beta": 78.29, "gamma": 89.33}, "sites": [["C", "2i", 0.0479, 0.2404, 0.4613], ["C", "2i", 0.0621, 0.3386, 0.5491], ["C", "2i", 0.0789, 0.3434, 0.0732], ["C", "2i", 0.0906, 0.5342, 0.2606], ["C", "2i", 0.0921, 0.5298, 0.7484], ["C", "2i", 0.0987, 0.6228, 0.8381], ["C", "2i", 0.1001, 0.6316, 0.3563], ["C", "2i", 0.1151, 0.815, 0.0236], ["C", "2i", 0.1503, 0.9164, 0.6186], ["C", "2i", 0.1813, 0.1035, 0.2897], ["C", "2i", 0.2149, 0.1993, 0.3687], ["C", "2i", 0.2513, 0.2242, 0.8867], ["C", "2i", 0.2639, 0.4065, 0.0836], ["C", "2i", 0.268, 0.4986, 0.1744], ["H", "2i", 0.0894, 0.878, 0.0897], ["H", "2i", 0.1654, 0.8618, 0.9464], ["H", "2i", 0.1845, 0.3846, 0.5428], ["H", "2i", 0.212, 0.5089, 0.6922], ["H", "2i", 0.2151, 0.1615, 0.8299], ["H", "2i", 0.2154, 0.7503, 0.0388], ["H", "2i", 0.2221, 0.6641, 0.8405], ["H", "2i", 0.277, 0.9567, 0.6129], ["H", "2i", 0.2985, 0.3057, 0.8427], ["H", "2i", 0.344, 0.2367, 0.362], ["H", "2i", 0.3581, 0.1865, 0.9239], ["H", "2i", 0.3844, 0.3854, 0.0282], ["H", "2i", 0.3918, 0.5383, 0.1789], ["B", "2i", 0.3375, 0.7606, 0.4484], ["O", "2i", 0.2799, 0.6938, 0.3448], ["N", "2i", 0.0004, 0.0414, 0.2942], ["N", "2i", 0.0731, 0.2527, 0.9827], ["N", "2i", 0.1383, 0.8195, 0.5362], ["Cl", "2i", 0.3815, 0.0538, 0.172], ["F", "2i", 0.4242, 0.6692, 0.5199], ["F", "2i", 0.4717, 0.8631, 0.4068]]}}, "measured": ["Measured at an unlisted temperature: a = 6.664 Å, b = 9.977 Å, c = 11.011 Å, α = 88.70°, β = 78.29° and γ = 89.33° (Journal of Organic Chemistry, 2013; COD 4028431). The relaxed volume is 8.8% smaller. In the measured cell, the relaxed fractional coordinates put every atom but H within 0.19 Å of its measured place, and every H within 0.33 Å. A measured place of H is often rough, above all where it was found with X-rays, which hardly see H and put it too near the atom that it is bonded to."], "notes_on_the_results": {"notes": ["DFT reaches this structure both by itself and after a learned potential has taken the relaxation's first steps. No distortion of lower symmetry was looked for, except any that an order of spins or orbitals brings, so the crystal may be unstable against one.", "Its volume ends 9% smaller than in the measured structure from which it began. The calculation leaves out thermal and zero-point expansion.", "The strongest bonds, judged by their lengths, form separate C₁₄H₁₃BON₃ClF₂ groups, and the shortest contact between those is H–F at 2.18 Å. Between atoms other than H it is C–F at 3.11 Å.", "The formation energy is relative to graphite, H₂ molecules, α-rhombohedral B, O₂ molecules, N₂ molecules, Cl₂ molecules and F₂ molecules.", "The NH₄F in the mixture lies 11 meV per atom below a measured form, which is in space group P6_3mc (COD 2107259).", "No moments survive from a start with parallel spins.", "The band gap is indirect, from the zone-boundary point k = (0, 0.5, 0.5) to the zone-boundary point k = (0.5, 0, 0.5). The least direct gap lies at the zone-boundary point k = (0, 0, 0.5). Here k is in the reciprocal axes of the conventional cell.", "In our tests on crystals of molecules, so narrow a gap in r²SCAN+rVV10 was typically 25 to 40% narrower than HSE06's, which may itself be too narrow."]}, "run_times": {"relaxation_and_ground_state": ["The learned potential PET-MAD, first guess at the structure, which DFT may not use (70 atoms): 27 s on 4 vCPUs (Intel Xeon).", "r²SCAN+rVV10 single point, 2 runs (70 atoms, 16 k-points, spin-polarised): 12 to 16 s each on 16 vCPUs (AMD EPYC).", "r²SCAN+rVV10 relaxation, 4 runs (70 atoms): from 20 s (18 k-points, 2 steps) to 57 s (16 k-points, 15 steps) on 16 vCPUs (Intel Xeon), summing to 2.6 min.", "r²SCAN+rVV10 single point with band energies, 3 runs (70 atoms, 18 k-points): from 38 s (bands at 66 k-points) to 64 s (bands at 96 k-points) on 16 vCPUs (Intel Xeon), summing to 2.4 min.", "Together these used 89 vCPU-minutes."]}}